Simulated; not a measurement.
{"series": "CF3C(O)O* → CF2C(O)O* + F* on Ir(111)", "what_changes": "the layer that covers the face", "about": "These values are gathered from the members' own records, and the series may have further members that aren't given here. A pair of members is compared in the methods that have both. The methods disagree on it if two put it in opposite orders, each by more than any stated margin, and it's otherwise too close to tell if one is within that margin. Signs are counted likewise. A percentage is null where the mean size is within the margin. Agreement between methods doesn't show that they're right.", "quantities": [{"quantity": "the top above the reactants, in eV", "methods_and_checks": ["Plane-wave PAW DFT. rev-vdW-DF2 made the structures and vibrations, from starts that learned potentials proposed, and r²SCAN+rVV10, optB88-vdW and RPBE are single points on those structures. optB88-vdW is close kin to rev-vdW-DF2, so their agreement shows little. RPBE has no dispersion, so it binds large fragments too weakly, to the slab and to each other. A star marks what is adsorbed. Energies are electronic, with no zero-point energy unless they say so. PET-MAD ran with D3 dispersion. A covered cell keeps its whole layer, and no barrier to getting through that is counted. Against 15 barriers of small molecules on Ru, Rh, Ir and NiAl, derived from measurements (three are those of functionals that match molecular beams, one of them RPBE), the mean absolute error was 0.41 eV (46% of the mean size) in rev-vdW-DF2, 0.50 (55%) in r²SCAN+rVV10, 0.35 (39%) in optB88-vdW and 0.16 (18%) in RPBE. On average rev-vdW-DF2 put the 7 from the gas 0.56 eV (77%) too low, the 5 splittings on the surface 0.29 eV (31%) too low and the 3 recombinations 0.28 eV (22%) too high. In rev-vdW-DF2, 29 differences between them of over 0.2 eV (0.87 on average) were 58% off, and 86% had the right sign. So rev-vdW-DF2 missed our pass mark (0.2 eV and 25%, with differences under 50% off and 85% right in sign). RPBE met it. Trends between faces are barely tested. No measured case had a halogen, a precursor or a large ligand, or was on Mo or a silicide. That check is of clean faces. Among spectators only two values were checked, water's binding among O on Ru and CO's barrier to burning among O on Rh (with 0.44 of a layer, against the measured 0.5), and the mean absolute error was 0.18 eV (20% of the mean size) in rev-vdW-DF2, 0.33 (37%) in r²SCAN+rVV10, 0.18 (21%) in optB88-vdW and 0.27 (30%) in RPBE. These are too few for a pass."], "members": [{"member": "none", "rev-vdW-DF2": 1.44, "r²SCAN+rVV10": 1.49, "optB88-vdW": 1.39, "RPBE": 1.77}, {"member": "O*, 6 in the cell, or 5.8 a nm²", "rev-vdW-DF2": 2.16, "r²SCAN+rVV10": 2.22, "optB88-vdW": 2.11, "RPBE": 2.54}, {"member": "F*, 8 in the cell, or 7.8 a nm²", "rev-vdW-DF2": 1.32, "r²SCAN+rVV10": 1.33, "optB88-vdW": 1.29, "RPBE": 1.67}], "agreement": {"margin": 0.05, "all methods but RPBE": {"on_each_member's_sign": {"agree": 3, "disagree": 0}, "on_each_pair's_order": {"agree": 3, "disagree": 0}}, "all methods": {"on_each_member's_sign": {"agree": 3, "disagree": 0}, "on_each_pair's_order": {"agree": 3, "disagree": 0}}, "r²SCAN+rVV10 against rev-vdW-DF2": {"on_each_member's_sign": {"agree": 3, "disagree": 0}, "on_each_pair's_order": {"agree": 3, "disagree": 0}, "mean_difference": 0.04, "mean_absolute_difference_as_percent_of_the_mean_size": 2.4, "mean_absolute_difference_in_changes_between_members_as_percent_of_their_mean_size": 6.0}, "optB88-vdW against rev-vdW-DF2": {"on_each_member's_sign": {"agree": 3, "disagree": 0}, "on_each_pair's_order": {"agree": 3, "disagree": 0}, "mean_difference": -0.0433, "mean_absolute_difference_as_percent_of_the_mean_size": 2.6, "mean_absolute_difference_in_changes_between_members_as_percent_of_their_mean_size": 2.4}, "RPBE against rev-vdW-DF2": {"on_each_member's_sign": {"agree": 3, "disagree": 0}, "on_each_pair's_order": {"agree": 3, "disagree": 0}, "mean_difference": 0.353, "mean_absolute_difference_as_percent_of_the_mean_size": 21.5, "mean_absolute_difference_in_changes_between_members_as_percent_of_their_mean_size": 6.0}}}]}